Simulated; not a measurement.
{"formula": "Sr6Ga5N", "space_group": "R-3c", "property": "relaxed structure and formation energy", "method": {"name": "r²SCAN", "program": "dft", "known_error": "On alloys and other crystals with few anions or none in our tests, it missed measured formation enthalpies by 0.05 eV per atom and volumes by 1.5% on average. Its competing phases and elements may have used one too. Put on one zero, their energies agreed within 0.13 meV per atom in nine of ten, but about one magnetic run in fifty ended in another state."}, "notes": ["A learned potential took the relaxation's first steps, and DFT finished it. No distortion of lower symmetry was looked for, except any that an order of spins or orbitals brings, so the crystal may be unstable against one.", "The hull is built from a list of measured and predicted phases of these elements, in the same method. Most of those were relaxed by a learned potential and then loosely by DFT, which in a few left the potential's cell as it was.", "The states at the Fermi level are averaged over about 0.1 eV.", "A label such as Ga1 counts that element's sites, in the structure's order.", "Our list of phases has no other structure of this formula, so none was compared."], "values": {"formation_energy_eV_per_atom": -0.589, "energy_above_hull_meV_per_atom": 0, "cohesive_energy_eV_per_atom": 3.07, "band_gap_eV": 0.0, "states_at_fermi_level_per_eV_per_atom": 0.59, "unenhanced_sommerfeld_coefficient_mJ_per_K2_per_mol_of_atoms": 1.38, "density_g_per_cm3": 4.45, "volume_Å3_per_atom": 27.6, "magnetic_order": "none", "dimensions_of_bonding": 3, "is_polar": false, "nearest_neighbours_Å": {"Sr–N": 2.59, "Ga–Ga": 2.7}, "neighbours": {"Sr": "1 N at 2.59 Å and 5 Ga at 3.28 to 3.48 Å", "Ga1": "3 Ga at 2.70 Å and 6 Sr (3 at 3.33 and 3 at 3.48 Å)", "Ga2": "4 Ga (2 at 2.70 and 2 at 2.71 Å) and 6 Sr (2 at 3.28, 2 at 3.41 and 2 at 3.48 Å)", "N": "6 Sr at 2.59 Å [NSr₆ octahedron]"}, "shortest_distances_of_other_pairs_Å": {"Sr–Sr": 3.61}, "lowest_mixture_of_other_formulas": [{"formula": "Sr8Ga7", "space_group": "P2_13", "share_of_atoms": 0.417, "formation_energy_eV_per_atom": -0.481, "structure_is_from": "the Materials Project"}, {"formula": "SrGa2", "space_group": "P6/mmm", "share_of_atoms": 0.333, "formation_energy_eV_per_atom": -0.602, "structure_is_from": "the Materials Project"}, {"formula": "Sr2N", "space_group": "R-3m", "share_of_atoms": 0.25, "formation_energy_eV_per_atom": -0.683, "structure_is_from": "the Materials Project"}], "energy_above_that_mixture_meV_per_atom": -17}, "measured": ["Measured: density 4.4 g/cm³ (trigonal, X-ray density).", "Measured: density 4.4 g/cm³ (trigonal, calculated from X-ray cell)."], "structure": {"cell": {"a": 7.552, "c": 40.238}, "sites": [["Sr", "36f", 0.0127, 0.4454, 0.2027], ["Ga", "12c", 0, 0, 0.1953], ["Ga", "18e", 0.7931, 0, 0.25], ["N", "6b", 0, 0, 0]], "relaxed_in": "r²SCAN", "before_relaxation": {"source": "a calculated one from the Materials Project", "space_group": "R-3c", "cell": {"a": 7.572, "c": 40.155}, "sites": [["Sr", "36f", 0.0126, 0.445, 0.2028], ["Ga", "12c", 0, 0, 0.1952], ["Ga", "18e", 0.7935, 0, 0.25], ["N", "6b", 0, 0, 0]]}}, "notes_on_the_results": {"notes": ["The formation energy is relative to fcc Sr (ferromagnetic in r²SCAN, unlike the real metal; the moments lower it by about 8 meV per atom), α-Ga and N₂ molecules.", "The relaxed crystal is itself among the listed phases, one from the Materials Project, and the Materials Project or the COD lists a sample in its space group.", "No moments survive from a start with parallel spins."]}, "run_times": {"relaxation_and_ground_state": ["The learned potential PET-MAD, first guess at the structure, which DFT may not use (24 atoms): 11 s on 4 vCPUs (Intel Xeon).", "r²SCAN single point, 2 runs (24 atoms): 19 s (50 k-points, light settings) and 30 s (16 k-points, spin-polarised) on 4 vCPUs (AMD EPYC).", "r²SCAN single point, 2 runs (24 atoms): 13 s (50 k-points, spin-polarised, light settings) and 17 s (196 k-points) on 16 vCPUs (AMD EPYC).", "r²SCAN relaxation (24 atoms, 64 k-points, 4 steps): 13 s on 16 vCPUs (AMD EPYC).", "r²SCAN single point with band energies (24 atoms, 81 k-points, bands at 48 k-points): 23 s on 16 vCPUs (AMD EPYC).", "Together these used 22 vCPU-minutes."]}}